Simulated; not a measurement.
{"material": "amorphous Hf₅₀La₃₄Al₁₆ oxynitride with 21% N", "nominal_atomic_percent": {"Al": 6.19, "Hf": 19.35, "La": 13.16, "N": 12.87, "O": 48.42}, "how_its_cells_were_made": "The learned potential PET-MAD-S 1.6 cooled 6 melts of about 100 atoms (starting temperature 4400 to 4500 K) at 96 to 99 K/ps, with its pressure corrected to DFT's, to 45% of their starting temperature, and then to 300 K in a few ps. VASP, in r²SCAN+rVV10 without spin, then relaxed each glass's atoms and volume at 0 K. Springs kept the hot anions from pairing. So fast a quench leaves more disorder than a real glass has, and the composition may really crystallise or unmix.", "cell": "Number 6 of 6. One cell's values scatter about the glass's.", "atoms_in_the_cell": {"Al": 6, "Hf": 19, "La": 13, "N": 13, "O": 47}, "structure": {"method": "A learned potential's quench, last relaxed in r²SCAN+rVV10 by our DFT code.", "cubic_cell_side_angstrom": 11.053, "positions_angstrom": {"Al": [[9.01, 7.76, 5.06], [0.35, 2.27, 10.54], [9.65, 1.92, 4.62], [4.12, 1.55, 7.67], [9.13, 4.95, 4.92], [9.63, 10.15, 5.32]], "Hf": [[9.73, 4.48, 10.86], [5.08, 6.58, 9.43], [8.41, 9.36, 2.49], [8.78, 0.66, 11.01], [10.36, 6.87, 2.25], [7.02, 1.38, 2.57], [4.23, 6.22, 1.7], [3.15, 4.95, 6.85], [8.04, 9.01, 8.07], [4.35, 9.9, 2.71], [5.67, 10.55, 10.57], [3.04, 0.87, 10.21], [1.57, 5.73, 10.17], [2.99, 8.68, 10.97], [8.68, 1.62, 7.59], [10.68, 8.38, 10.63], [7.14, 7.97, 0.01], [8.14, 5.55, 7.91], [10.95, 3.71, 7.59]], "La": [[0.4, 10.81, 8.35], [1.88, 1.06, 5.42], [1.81, 8.36, 4.39], [0.23, 7.08, 7.35], [6.38, 10.83, 5.54], [6.13, 2.92, 9.68], [3.86, 9.43, 7.65], [3.61, 2.38, 2.01], [6.0, 3.29, 5.47], [5.74, 7.03, 5.3], [1.21, 4.49, 4.05], [7.4, 5.07, 2.13], [0.49, 11.0, 1.99]], "N": [[10.72, 2.04, 8.82], [5.46, 0.45, 3.31], [8.93, 10.64, 6.99], [3.92, 10.54, 0.67], [8.11, 9.29, 4.52], [9.01, 6.44, 3.83], [8.95, 7.88, 0.84], [8.75, 0.19, 2.0], [1.55, 1.32, 0.41], [4.93, 0.52, 9.02], [3.43, 6.34, 10.74], [4.99, 8.59, 9.92], [9.97, 5.4, 8.92]], "O": [[6.47, 9.19, 1.53], [8.51, 7.32, 6.76], [7.5, 5.03, 5.7], [10.45, 5.17, 6.08], [1.79, 2.26, 3.49], [3.23, 4.66, 2.37], [2.4, 10.0, 9.48], [10.4, 8.89, 2.82], [7.94, 1.45, 9.39], [10.01, 8.67, 8.72], [2.5, 10.46, 3.37], [1.76, 9.8, 6.53], [9.83, 2.35, 0.35], [10.34, 10.48, 10.66], [1.15, 8.98, 0.76], [5.99, 6.3, 0.45], [6.19, 3.2, 2.81], [7.78, 4.19, 10.95], [10.55, 8.58, 5.52], [5.67, 6.38, 3.11], [4.14, 0.67, 6.16], [10.55, 0.35, 4.41], [4.1, 2.56, 10.83], [0.08, 6.45, 0.31], [7.38, 7.23, 9.15], [2.04, 6.37, 5.76], [10.37, 2.11, 6.24], [4.1, 6.73, 7.68], [7.92, 1.54, 4.48], [1.06, 6.59, 3.09], [4.35, 3.28, 7.49], [6.73, 1.74, 7.01], [2.43, 1.28, 8.23], [1.3, 7.64, 9.46], [7.61, 9.8, 10.0], [1.75, 3.52, 6.18], [6.27, 5.04, 8.55], [6.25, 9.03, 7.08], [3.53, 8.06, 1.94], [0.76, 3.97, 10.76], [4.48, 8.86, 4.58], [9.67, 5.01, 1.7], [1.58, 5.03, 8.27], [9.71, 3.55, 4.01], [6.68, 1.09, 0.52], [8.72, 3.63, 7.51], [4.5, 5.03, 5.38]]}}, "density": {"method": "The volume that VASP's r²SCAN+rVV10 gave after the learned potential's quench.", "known_error": "It was 4% from the measured density (root mean square) in 45 oxide glasses and dense films.", "g_per_cm3": 7.74}, "thermal_conductivity": {"method": "Calculated by the harmonic theory of Allen and Feldman, in r²SCAN+rVV10 without spin, by our plane-wave PAW DFT code. That relaxed the cell's atoms again at its volume, to 0.003 eV/Å, and found its force constants by perturbation theory, at 500 eV and Γ. They were interpolated to 4×4×4 wavevectors, with the long-ranged forces of the Born charges. A mode's diffusivity sums its couplings to the others by the heat flux, and we gave that sum's delta function a Gaussian's standard deviation of 1 meV, which is four spacings of the lower half of the modes. The modes have Bose–Einstein statistics, and the structure is frozen at every temperature. Anharmonicity, the long free paths of sound waves, any electrons' heat and a film's interfaces are left out.", "known_error": "It usually reads low, and it failed its check on films. For about 55 bulk oxide glasses at room temperature, it gave a median 0.8 of the measured value, and 0.65 to 1.1 for eight in ten. About a quarter of those were measured as diffusivities, which we multiplied by our own heat capacities. For 19 oxide and nitride films the median was 0.8 too, but that range was 0.5 to 1.6, and it predicted the changes between one laboratory's films no better than assuming none. In–Zn and In–Ga–Zn oxides read 0.45 to 0.75, and no oxide of Hf or Zr could be checked. Other temperatures are nearly unchecked, and the cold values can be much lower still, as Si₃N₄'s was at 100 K.", "at_300_k_w_per_m_k": 0.779, "along_x_y_and_z_at_300_k_w_per_m_k": [0.715, 0.868, 0.753], "by_temperature_w_per_m_k": {"100 K": 0.395, "150 K": 0.538, "200 K": 0.645, "250 K": 0.723, "300 K": 0.779, "400 K": 0.848, "500 K": 0.887, "600 K": 0.91}}, "dielectric_response": {"method": "Perturbation theory in r²SCAN+rVV10 by our DFT code, on a shifted 2×2×2 mesh, with the ions' part from the harmonic modes at Γ. One soft mode can dominate that part in a cell.", "known_error": "These weren't themselves checked against measurements. In 356 oxide cells both constants were a median 2% above those of a method in VASP, whose static constant erred by about 25% against measured oxides. That one was 1.6 to 1.8 times too high for five of nine films with much La or Zr, and only 0.4 to 0.6 of the four highest measured constants, those of Nb₂O₅, SrTa₂O₆, LaLuO₃ and a bismuth borate.", "electronic_dielectric_constant": 4.74, "static_dielectric_constant": 23.5, "mean_born_charges_e": {"Al": 2.76, "Hf": 4.67, "La": 4.24, "N": -2.99, "O": -2.58}}, "run_times": ["r²SCAN+rVV10 relaxation, perturbation theory with a field and Allen–Feldman sums in our DFT code (98 atoms): 759 s on 16 vCPUs (AMD EPYC)."]}